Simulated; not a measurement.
{"formula": "HfGeO4", "space_group": "I4_1/a", "property": "the elastic constants, and the bulk, shear and Young's moduli", "method": {"name": "small strains, starting from the crystal as relaxed in BLYP", "program": "our DFT code", "run_in": "BLYP", "as_run": ["Our DFT code strained the relaxed crystal, in BLYP."], "in_general": "The cell is strained slightly along each independent direction, its atoms are relaxed, and the elastic constants are read from the stresses, in the ground state's own method and magnetic order. The moduli are Hill's means for a dense polycrystal at 0 K. They say how a perfect crystal gives at first, and nothing of when it yields or breaks. Our DFT code, VASP or ABINIT gives the forces and stresses, and our own scripts fit the constants to them. Outside our DFT code they also relax the atoms, and they correct VASP's stress for its cutoff."}, "notes": ["Our DFT code strained the relaxed crystal, in BLYP."], "structure": {"origin_choice": 2, "cell": {"a": 4.938, "c": 10.779}, "sites": [["Hf", "4a", 0, 0.25, 0.125], ["Ge", "4b", 0, 0.25, 0.625], ["O", "16f", 0.1738, 0.0196, 0.2945]], "relaxed_in": "BLYP", "starting_structure": "a measured one from the Crystallography Open Database"}, "values": {"bulk_modulus_in_GPa": 195, "shear_modulus_in_GPa": 86, "Young's_modulus_in_GPa": 226}, "notes_on_the_results": {"notes": ["Elastic constants in GPa (atoms relaxed under strains of about 1%, x along a and y in the plane of a and b): C₁₁ = 380, C₁₂ = 153, C₁₃ = 117, C₃₃ = 262, C₄₄ = 65.4, C₆₆ = 105, C₁₆ = 16.9.", "A polycrystal, by Hill's mean: bulk modulus 195 GPa, shear modulus 86.3 GPa, Young's modulus 226 GPa, Poisson's ratio 0.31."]}, "run_times": {"this_calculation": ["Our DFT code, BLYP relaxation in a fixed cell for the elastic constants, 3 runs (12 atoms, 144 k-points): from 10 s (4 steps) to 10 s (2 steps) on 4 vCPUs (AMD EPYC), summing to 30 s.", "Our DFT code, BLYP relaxation in a fixed cell for the elastic constants, 2 runs (12 atoms, 144 k-points, 5 steps): 10 to 13 s each on 16 vCPUs.", "Together these used 8.1 vCPU-minutes."]}}